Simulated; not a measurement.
{"formula": "Ba3Ru4Ga4", "space_group": "I-43m", "property": "band gap", "method": {"name": "HSE06, without phonons or spin–orbit coupling", "program": "dft", "known_error": "In our tests HSE06 closed several narrow gaps, of up to 0.3 eV, and an optical one of 0.75 eV. A zero can also be false where the real crystal has a lower symmetry."}, "values": {"band_gap_eV": 0.0}, "structure": {"cell": {"a": 7.917}, "sites": [["Ba", "6b", 0, 0.5, 0.5], ["Ru", "8c", 0.1201, 0.1201, 0.1201], ["Ga", "8c", 0.3065, 0.3065, 0.3065]], "relaxed_in": "r²SCAN", "starting_structure": "a calculated one from the Alexandria database"}, "ground_state": {"method": "r²SCAN", "program": "dft", "energy_above_hull_meV_per_atom": 75, "band_gap_eV": 0.0, "magnetic_order": "none"}, "run_times": {"this_property": ["HSE06 single point with band energies (11 atoms, 4×4×4 k-mesh, bands at 4 k-points): 41 s on 16 vCPUs (Intel Xeon)."]}}